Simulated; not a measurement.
{"formula": "AgC3N2H6S", "space_group": "P-1", "property": "orbital make-up of the electronic states", "method": {"name": "r²SCAN+rVV10, with Löwdin's projections of the states", "program": "our DFT code", "known_error": "In our tests on 61 crystals, our DFT code and VASP agreed within 0.05 eV on a centre and 1 point on a share nine times in ten, but another choice of orbitals often changes a share by 10 to 60% of itself, and typically moves a centre by 0.1 eV, or by 0.3 for an early metal's d and 0.7 for a metal's p."}, "notes": ["Our DFT code projects the states on free atoms' orbitals, made orthogonal by Löwdin's method, and our own script averages over energy, so counts and shares are approximate.", "A shell's centre is the mean energy of the middle 80% of its filled states, over all its element's atoms, and its marks are the means around their 10% and 90% points. Its count includes its share of the bonds, so a formally empty shell has one too.", "What a shell has below the lowest energy that is counted, as in the 2s bands of N, O and F, is left out, so its count can be short.", "Energies are from the valence-band top, and states are counted down to −12 eV. A shell may have gaps between its marks, so its centre is a mean and needn't be a level. Weight in a distant band can pull a mark far out, and the centre too.", "The shares of the highest filled and the lowest empty state are means over any states that are degenerate with them. Those within 0.3 eV can differ, since a flatter band nearby can outweigh that state.", "The remaining notes are on the crystal's structure and ground state.", "r²SCAN+rVV10 puts Cu's and Ag's filled d levels too high, so such a compound's gap is typically 0.6 to 1.1 eV too narrow, and can close."], "caution": "Some of these results are doubtful; see the notes after them.", "structure": {"cell": {"a": 5.909, "b": 6.994, "c": 7.371, "alpha": 73.72, "beta": 70.31, "gamma": 81.85}, "sites": [["Ag", "2i", 0.0287, 0.1491, 0.1051], ["C", "2i", 0.3915, 0.7541, 0.1337], ["C", "2i", 0.4621, 0.0629, 0.4116], ["C", "2i", 0.4997, 0.7169, 0.6337], ["N", "2i", 0.2424, 0.6766, 0.6912], ["N", "2i", 0.3988, 0.2592, 0.9345], ["H", "2i", 0.1904, 0.7002, 0.5679], ["H", "2i", 0.2215, 0.5295, 0.7613], ["H", "2i", 0.2708, 0.0466, 0.4383], ["H", "2i", 0.3956, 0.3421, 0.4953], ["H", "2i", 0.4381, 0.9907, 0.7216], ["H", "2i", 0.4358, 0.3632, 0.242], ["S", "2i", 0.0977, 0.7668, 0.2354]], "relaxed_in": "r²SCAN+rVV10", "starting_structure": "a measured one from the Crystallography Open Database"}, "values": {"filled_shells": {"Ag 4d": {"electrons_per_atom": 9.9, "centre_eV": -2.27, "lower_mark_eV": -4.0, "upper_mark_eV": -0.8}, "C 2p": {"electrons_per_atom": 2.7, "centre_eV": -4.95, "lower_mark_eV": -8.1, "upper_mark_eV": -2.7}, "N 2p": {"electrons_per_atom": 3.9, "centre_eV": -4.69, "lower_mark_eV": -8.0, "upper_mark_eV": -1.0}, "H 1s": {"electrons_per_atom": 0.6, "centre_eV": -5.67, "lower_mark_eV": -9.9, "upper_mark_eV": -2.7}, "S 3p": {"electrons_per_atom": 4.3, "centre_eV": -3.06, "lower_mark_eV": -6.8, "upper_mark_eV": -0.3}}, "shares_within_0.3_eV_of_the_valence_band_top_percent": {"S 3p": 39, "Ag 4d": 33, "N 2p": 23, "C 2p": 1, "H 1s": 1, "the rest": 3}, "shares_within_0.3_eV_of_the_conduction_band_bottom_percent": {"C 2p": 18, "N 2p": 14, "H 1s": 4, "S 3p": 2, "Ag 4d": 1, "the rest": 61}, "shares_of_the_highest_filled_state_percent": {"S 3p": 36, "Ag 4d": 30, "N 2p": 28, "H 1s": 2, "C 2p": 2, "the rest": 3}, "shares_of_the_lowest_empty_state_percent": {"C 2p": 21, "N 2p": 15, "H 1s": 5, "S 3p": 2, "Ag 4d": 1, "the rest": 56}}, "ground_state": {"method": "r²SCAN+rVV10", "program": "our DFT code", "energy_above_hull_meV_per_atom": 168, "magnetic_order": "none"}, "notes_on_the_results": {"notes": ["The rest of the states lies in shells that aren't named, such as most elements' outer s, or in no orbital, as between the atoms. At the conduction-band bottom it is so large that the named shells are a poor description. Most metals' empty p shells aren't projected on, so their neighbours' counts and shares take in part of that weight.", "The remaining notes are on the crystal's structure and ground state.", "Its volume ends 6% smaller than in the measured structure from which it began. The calculation leaves out thermal and zero-point expansion."]}, "run_times": {"this_property": ["Our DFT code, r²SCAN+rVV10 single point with density of states (26 atoms, 80 k-points, 810-point k-mesh for the density of states): 50 s on 16 vCPUs (AMD EPYC)."]}}